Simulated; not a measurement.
{"material": "amorphous Al₀.₆Hf₀.₄O₁.₄₆N₀.₁₆ on 4H-SiC", "family": "amorphous insulators on GaN and silicon carbide", "design": {"channel": "4H-SiC", "host": "Al", "guest": "Hf", "share": 0.4, "nitrogen": 0.1}, "what": "one periodic stack of amorphous Al₀.₆Hf₀.₄O₁.₄₆N₀.₁₆ and 4H-SiC(0001), with two interfaces", "formula": "Al24Hf16C120H24N8O68Si120", "method": "Quenched from the melt with the learned potential PET-MAD, and partly relaxed in r²SCAN with the channel's inner planes held. The barriers use this stack's line-up, HSE06 edges for the channel, and dielectric-dependent PBE0 edges for the vibrating glass. The channel is two mirrored halves, whose backs are capped with hydrogen and face each other across a gap.", "check_against_measurements": {"summary": "Barriers for holes were compared with 18 photoemission values from three groups, mostly of simple oxides on GaN. A change of insulator within one group's values was 0.63 eV off, against 1.03 eV for predicting no change, but among the metal oxides alone it was hardly better than predicting no change. Barriers for electrons failed the same check (1.6 eV off, no better than no change), and oxynitrides, the interface's own dipole and the other properties are unchecked.", "properties": {"barrier for holes": {"bar": "missed, with an error in a change of 0.63 eV, where 0.5 was allowed and predicting no change gives 1.03", "least_change_taken_as_resolved": "0.65 eV"}}, "failed": {"barrier for electrons": "an error in a change of 1.63 eV, against a bar of 0.50 and 1.60 for predicting no change"}}, "known_limit": "Against 12 measured cases on GaN and SiC, ten of this method's conduction edges were within about 0.8 eV, as often high as low. MgO's was about 3 eV too low, and that of an oxide of Al and Ti 1.5 eV too high. So a change in the barrier for electrons between insulators was no better than predicting none.", "caveats": ["By our own rule, a cell is partly crystallised if its cations' strongest Bragg peak is over half a perfect crystal's. Glassy ones have 0.15 to 0.4 of it, and some lie between.", "The hybrid's gaps of these glasses can miss those of real films by about 2 eV either way. Silica's is 9.9 eV against a measured 8.9 (Afanas'ev and Stesmans, 2000), and MgO's barriers on GaN are 2.3 eV for holes and 0.1 for electrons, against a measured 1.2 and 2.8 (Supardan and colleagues, 2019)."], "against_photoemission": "This very pair wasn't compared. In the check's Al₂Hf₂O₇ on 4H-SiC, the insulator's conduction edge over the channel's valence edge is 0.24 eV below one group's measured value, and the barrier for holes is 1.01 eV above one group's measured value. Nitrogen moves the valence edge, and this design may miss by another amount.", "quench_ps": 14.1, "partly_crystallised": false, "strongest_bragg_peak_of_the_cations": 0.29, "barriers_ev": {"electrons": 0.922, "holes": 2.059}, "r2scan_gap_at_one_k_point_ev": 2.801, "largest_force_left_ev_angstrom": 0.047, "structure_from_learned_potential": {"lattice_angstrom": [[9.228, 5.328, 0.0], [-9.228, 5.328, 0.0], [0.0, 0.0, 43.299]], "sites_fractional": [["Si", 0.0059, 0.51, 0.6333], ["Si", 0.1692, 0.8358, 0.6342], ["Si", 0.0038, 0.0092, 0.632], ["Si", 0.1707, 0.339, 0.6309], ["Si", 0.3375, 0.6732, 0.6337], ["Si", 0.3343, 0.1707, 0.6326], ["Si", 0.5032, 0.5094, 0.6343], ["Si", 0.6697, 0.8397, 0.6303], ["Si", 0.4994, 0.005, 0.6345], ["Si", 0.6718, 0.3374, 0.6349], ["Si", 0.8328, 0.6749, 0.6343], ["Si", 0.8359, 0.1716, 0.6316], ["C", 0.1711, 0.6727, 0.6187], ["C", 0.3332, 0.0031, 0.6189], ["C", 0.1698, 0.172, 0.6173], ["C", 0.3359, 0.5059, 0.6184], ["C", 0.5017, 0.8392, 0.6184], ["C", 0.5037, 0.3393, 0.6206], ["C", 0.6683, 0.6717, 0.6176], ["C", 0.8368, 0.0058, 0.6175], ["C", 0.6684, 0.17, 0.6188], ["C", 0.8364, 0.507, 0.6202], ["C", 0.0033, 0.8394, 0.6199], ["C", 0.002, 0.3399, 0.6187], ["Si", 0.1676, 0.6678, 0.5749], ["Si", 0.3331, 0.0001, 0.5751], ["Si", 0.1673, 0.1672, 0.5741], ["Si", 0.3341, 0.5013, 0.5748], ["Si", 0.4998, 0.8343, 0.5748], ["Si", 0.5009, 0.3345, 0.5757], ["Si", 0.6667, 0.6669, 0.5745], ["Si", 0.8337, 0.0008, 0.574], ["Si", 0.6665, 0.167, 0.5751], ["Si", 0.8336, 0.5011, 0.5756], ["Si", 0.0007, 0.8342, 0.5753], ["Si", 0.0, 0.3347, 0.5746], ["C", 0.1667, 0.5, 0.5603], ["C", 0.3333, 0.8333, 0.5603], ["C", 0.1667, 1.0, 0.5603], ["C", 0.3333, 0.3333, 0.5603], ["C", 0.5, 0.6667, 0.5603], ["C", 0.5, 0.1667, 0.5603], ["C", 0.6667, 0.5, 0.5603], ["C", 0.8333, 0.8333, 0.5603], ["C", 0.6667, 1.0, 0.5603], ["C", 0.8333, 0.3333, 0.5603], ["C", 0.0, 0.6667, 0.5603], ["C", 0.0, 0.1667, 0.5603], ["Si", 0.1667, 0.5, 0.5166], ["Si", 0.3333, 0.8333, 0.5166], ["Si", 0.1667, 1.0, 0.5166], ["Si", 0.3333, 0.3333, 0.5166], ["Si", 0.5, 0.6667, 0.5166], ["Si", 0.5, 0.1667, 0.5166], ["Si", 0.6667, 0.5, 0.5166], ["Si", 0.8333, 0.8333, 0.5166], ["Si", 0.6667, 1.0, 0.5166], ["Si", 0.8333, 0.3333, 0.5166], ["Si", 0.0, 0.6667, 0.5166], ["Si", 0.0, 0.1667, 0.5166], ["C", 0.1667, 0.6667, 0.502], ["C", 0.3333, 0.0, 0.502], ["C", 0.1667, 0.1667, 0.502], ["C", 0.3333, 0.5, 0.502], ["C", 0.5, 0.8333, 0.502], ["C", 0.5, 0.3333, 0.502], ["C", 0.6667, 0.6667, 0.502], ["C", 0.8333, 0.0, 0.502], ["C", 0.6667, 0.1667, 0.502], ["C", 0.8333, 0.5, 0.502], ["C", 0.0, 0.8333, 0.502], ["C", 0.0, 0.3333, 0.502], ["Si", 0.1667, 0.6667, 0.4584], ["Si", 0.3333, 0.0, 0.4584], ["Si", 0.1667, 0.1667, 0.4584], ["Si", 0.3333, 0.5, 0.4584], ["Si", 0.5, 0.8333, 0.4584], ["Si", 0.5, 0.3333, 0.4584], ["Si", 0.6667, 0.6667, 0.4584], ["Si", 0.8333, 0.0, 0.4584], ["Si", 0.6667, 0.1667, 0.4584], ["Si", 0.8333, 0.5, 0.4584], ["Si", 0.0, 0.8333, 0.4584], ["Si", 0.0, 0.3333, 0.4584], ["C", 1.0, 0.5, 0.444], ["C", 0.1667, 0.8333, 0.444], ["C", 0.0, 0.0, 0.444], ["C", 0.1667, 0.3333, 0.444], ["C", 0.3333, 0.6667, 0.444], ["C", 0.3333, 0.1667, 0.444], ["C", 0.5, 0.5, 0.444], ["C", 0.6667, 0.8333, 0.444], ["C", 0.5, 1.0, 0.444], ["C", 0.6667, 0.3333, 0.444], ["C", 0.8333, 0.6667, 0.444], ["C", 0.8333, 0.1667, 0.444], ["Si", 1.0, 0.5, 0.4003], ["Si", 0.1667, 0.8333, 0.4003], ["Si", 0.0, 0.0, 0.4003], ["Si", 0.1667, 0.3333, 0.4003], ["Si", 0.3333, 0.6667, 0.4003], ["Si", 0.3333, 0.1667, 0.4003], ["Si", 0.5, 0.5, 0.4003], ["Si", 0.6667, 0.8333, 0.4003], ["Si", 0.5, 1.0, 0.4003], ["Si", 0.6667, 0.3333, 0.4003], ["Si", 0.8333, 0.6667, 0.4003], ["Si", 0.8333, 0.1667, 0.4003], ["C", 0.1667, 0.6667, 0.3857], ["C", 0.3333, 0.0, 0.3857], ["C", 0.1667, 0.1667, 0.3857], ["C", 0.3333, 0.5, 0.3857], ["C", 0.5, 0.8333, 0.3857], ["C", 0.5, 0.3333, 0.3857], ["C", 0.6667, 0.6667, 0.3857], ["C", 0.8333, 0.0, 0.3857], ["C", 0.6667, 0.1667, 0.3857], ["C", 0.8333, 0.5, 0.3857], ["C", 0.0, 0.8333, 0.3857], ["C", 0.0, 0.3333, 0.3857], ["H", 0.1667, 0.6667, 0.361], ["H", 0.3333, 0.0, 0.361], ["H", 0.1667, 0.1667, 0.361], ["H", 0.3333, 0.5, 0.361], ["H", 0.5, 0.8333, 0.361], ["H", 0.5, 0.3333, 0.361], ["H", 0.6667, 0.6667, 0.361], ["H", 0.8333, 0.0, 0.361], ["H", 0.6667, 0.1667, 0.361], ["H", 0.8333, 0.5, 0.361], ["H", 0.0, 0.8333, 0.361], ["H", 0.0, 0.3333, 0.361], ["Si", 0.0012, 0.5014, 0.9995], ["Si", 0.1626, 0.8324, 0.002], ["Si", 0.9963, 0.0033, 0.9985], ["Si", 0.1664, 0.3337, 0.0017], ["Si", 0.3315, 0.6648, 0.9986], ["Si", 0.3289, 0.1678, 0.0012], ["Si", 0.4978, 0.5014, 0.0012], ["Si", 0.6688, 0.8322, 0.9996], ["Si", 0.5004, 0.0021, 0.9987], ["Si", 0.6634, 0.3336, 0.9995], ["Si", 0.8315, 0.6667, 0.9995], ["Si", 0.8232, 0.162, 0.9965], ["C", 0.1668, 0.6672, 0.0147], ["C", 0.3325, 0.0004, 0.014], ["C", 0.1625, 0.1655, 0.0151], ["C", 0.3316, 0.5011, 0.0152], ["C", 0.4995, 0.8335, 0.0124], ["C", 0.4972, 0.333, 0.0147], ["C", 0.6667, 0.6661, 0.015], ["C", 0.8317, 0.002, 0.0137], ["C", 0.6637, 0.1674, 0.0138], ["C", 0.8331, 0.5006, 0.0136], ["C", 0.996, 0.8353, 0.0138], ["C", 0.9951, 0.3306, 0.0127], ["Si", 0.1669, 0.6665, 0.0582], ["Si", 0.3339, 0.0002, 0.0581], ["Si", 0.1655, 0.1661, 0.0585], ["Si", 0.3331, 0.5005, 0.0585], ["Si", 0.4999, 0.8335, 0.0573], ["Si", 0.4997, 0.3332, 0.0583], ["Si", 0.6671, 0.6667, 0.0583], ["Si", 0.8334, 0.0009, 0.0575], ["Si", 0.6664, 0.1667, 0.0576], ["Si", 0.8333, 0.5001, 0.0577], ["Si", 0.9986, 0.8337, 0.058], ["Si", 0.9982, 0.3323, 0.0574], ["C", 0.1667, 0.5, 0.0726], ["C", 0.3333, 0.8333, 0.0726], ["C", 0.1667, 1.0, 0.0726], ["C", 0.3333, 0.3333, 0.0726], ["C", 0.5, 0.6667, 0.0726], ["C", 0.5, 0.1667, 0.0726], ["C", 0.6667, 0.5, 0.0726], ["C", 0.8333, 0.8333, 0.0726], ["C", 0.6667, 1.0, 0.0726], ["C", 0.8333, 0.3333, 0.0726], ["C", 0.0, 0.6667, 0.0726], ["C", 0.0, 0.1667, 0.0726], ["Si", 0.1667, 0.5, 0.1163], ["Si", 0.3333, 0.8333, 0.1163], ["Si", 0.1667, 1.0, 0.1163], ["Si", 0.3333, 0.3333, 0.1163], ["Si", 0.5, 0.6667, 0.1163], ["Si", 0.5, 0.1667, 0.1163], ["Si", 0.6667, 0.5, 0.1163], ["Si", 0.8333, 0.8333, 0.1163], ["Si", 0.6667, 1.0, 0.1163], ["Si", 0.8333, 0.3333, 0.1163], ["Si", 0.0, 0.6667, 0.1163], ["Si", 0.0, 0.1667, 0.1163], ["C", 0.1667, 0.6667, 0.1309], ["C", 0.3333, 0.0, 0.1309], ["C", 0.1667, 0.1667, 0.1309], ["C", 0.3333, 0.5, 0.1309], ["C", 0.5, 0.8333, 0.1309], ["C", 0.5, 0.3333, 0.1309], ["C", 0.6667, 0.6667, 0.1309], ["C", 0.8333, 0.0, 0.1309], ["C", 0.6667, 0.1667, 0.1309], ["C", 0.8333, 0.5, 0.1309], ["C", 0.0, 0.8333, 0.1309], ["C", 0.0, 0.3333, 0.1309], ["Si", 0.1667, 0.6667, 0.1745], ["Si", 0.3333, 0.0, 0.1745], ["Si", 0.1667, 0.1667, 0.1745], ["Si", 0.3333, 0.5, 0.1745], ["Si", 0.5, 0.8333, 0.1745], ["Si", 0.5, 0.3333, 0.1745], ["Si", 0.6667, 0.6667, 0.1745], ["Si", 0.8333, 0.0, 0.1745], ["Si", 0.6667, 0.1667, 0.1745], ["Si", 0.8333, 0.5, 0.1745], ["Si", 0.0, 0.8333, 0.1745], ["Si", 0.0, 0.3333, 0.1745], ["C", 1.0, 0.5, 0.1889], ["C", 0.1667, 0.8333, 0.1889], ["C", 0.0, 0.0, 0.1889], ["C", 0.1667, 0.3333, 0.1889], ["C", 0.3333, 0.6667, 0.1889], ["C", 0.3333, 0.1667, 0.1889], ["C", 0.5, 0.5, 0.1889], ["C", 0.6667, 0.8333, 0.1889], ["C", 0.5, 1.0, 0.1889], ["C", 0.6667, 0.3333, 0.1889], ["C", 0.8333, 0.6667, 0.1889], ["C", 0.8333, 0.1667, 0.1889], ["Si", 1.0, 0.5, 0.2326], ["Si", 0.1667, 0.8333, 0.2326], ["Si", 0.0, 0.0, 0.2326], ["Si", 0.1667, 0.3333, 0.2326], ["Si", 0.3333, 0.6667, 0.2326], ["Si", 0.3333, 0.1667, 0.2326], ["Si", 0.5, 0.5, 0.2326], ["Si", 0.6667, 0.8333, 0.2326], ["Si", 0.5, 1.0, 0.2326], ["Si", 0.6667, 0.3333, 0.2326], ["Si", 0.8333, 0.6667, 0.2326], ["Si", 0.8333, 0.1667, 0.2326], ["C", 0.1667, 0.6667, 0.2472], ["C", 0.3333, 0.0, 0.2472], ["C", 0.1667, 0.1667, 0.2472], ["C", 0.3333, 0.5, 0.2472], ["C", 0.5, 0.8333, 0.2472], ["C", 0.5, 0.3333, 0.2472], ["C", 0.6667, 0.6667, 0.2472], ["C", 0.8333, 0.0, 0.2472], ["C", 0.6667, 0.1667, 0.2472], ["C", 0.8333, 0.5, 0.2472], ["C", 0.0, 0.8333, 0.2472], ["C", 0.0, 0.3333, 0.2472], ["H", 0.1667, 0.6667, 0.2719], ["H", 0.3333, 0.0, 0.2719], ["H", 0.1667, 0.1667, 0.2719], ["H", 0.3333, 0.5, 0.2719], ["H", 0.5, 0.8333, 0.2719], ["H", 0.5, 0.3333, 0.2719], ["H", 0.6667, 0.6667, 0.2719], ["H", 0.8333, 0.0, 0.2719], ["H", 0.6667, 0.1667, 0.2719], ["H", 0.8333, 0.5, 0.2719], ["H", 0.0, 0.8333, 0.2719], ["H", 0.0, 0.3333, 0.2719], ["N", 0.985, 0.3469, 0.7841], ["O", 0.5511, 0.6572, 0.8461], ["Al", 0.8114, 0.2846, 0.7657], ["O", 0.2255, 0.9588, 0.8613], ["Hf", 0.3175, 0.9992, 0.9356], ["O", 0.2375, 0.8219, 0.7305], ["N", 0.5905, 0.8955, 0.8333], ["Al", 0.6945, 0.8028, 0.8224], ["O", 0.6843, 0.3269, 0.6722], ["O", 0.5583, 0.1342, 0.8462], ["Hf", 0.8077, 0.8661, 0.925], ["O", 0.8575, 0.0246, 0.7746], ["O", 0.1074, 0.1319, 0.8549], ["O", 0.8435, 0.166, 0.6708], ["Hf", 0.4734, 0.4602, 0.8693], ["O", 0.0131, 0.6394, 0.7796], ["O", 0.845, 0.3056, 0.7255], ["N", 0.1024, 0.25, 0.7261], ["O", 0.7971, 0.3555, 0.8336], ["Al", 0.512, 0.6928, 0.6875], ["Al", 0.8625, 0.5807, 0.754], ["O", 0.0644, 0.534, 0.9064], ["N", 0.0002, 0.6352, 0.8533], ["N", 0.9595, 0.8085, 0.9021], ["Al", 0.6866, 0.9009, 0.751], ["O", 0.4779, 0.0768, 0.9045], ["Al", 0.9957, 0.1943, 0.8743], ["O", 0.0186, 0.5162, 0.9617], ["O", 0.6382, 0.7524, 0.7838], ["Al", 0.1237, 0.6722, 0.703], ["O", 0.1546, 0.8326, 0.9639], ["Hf", 0.0483, 0.0501, 0.7542], ["O", 0.3033, 0.4152, 0.8407], ["O", 0.2118, 0.8085, 0.9108], ["Al", 0.5977, 0.3034, 0.8285], ["O", 0.8783, 0.9036, 0.7208], ["Al", 0.2411, 0.2351, 0.828], ["O", 0.4822, 0.3601, 0.9064], ["O", 0.1883, 0.0646, 0.7197], ["Hf", 0.8807, 0.406, 0.8801], ["O", 0.1654, 0.3262, 0.6691], ["O", 0.9995, 0.0177, 0.9595], ["O", 0.6891, 0.8285, 0.9628], ["Al", 0.6606, 0.0887, 0.9278], ["O", 0.6596, 0.6685, 0.9009], ["Al", 0.957, 0.1725, 0.8016], ["O", 0.3092, 0.1595, 0.6706], ["O", 0.402, 0.2484, 0.8476], ["Hf", 0.187, 0.4005, 0.7629], ["O", 0.7921, 0.1428, 0.9594], ["Hf", 0.8342, 0.6735, 0.8669], ["Hf", 0.633, 0.4805, 0.9355], ["Al", 0.1771, 0.7777, 0.8699], ["O", 0.3763, 0.5853, 0.7711], ["O", 0.082, 0.9116, 0.7744], ["O", 0.529, 0.9032, 0.7648], ["Hf", 0.6568, 0.1626, 0.7004], ["O", 0.2079, 0.0843, 0.912], ["O", 0.0005, 0.0345, 0.6702], ["Al", 0.2371, 0.5298, 0.8546], ["O", 0.6525, 0.4768, 0.8477], ["O", 0.675, 0.8474, 0.669], ["Al", 0.0787, 0.9913, 0.882], ["O", 0.8249, 0.6911, 0.6711], ["O", 0.8507, 0.8194, 0.8374], ["O", 0.5034, 0.5065, 0.9638], ["O", 0.5711, 0.729, 0.7253], ["O", 0.6562, 0.3403, 0.9617], ["Al", 0.1509, 0.1758, 0.939], ["O", 0.8699, 0.1342, 0.8381], ["Al", 0.6888, 0.0946, 0.8307], ["O", 0.6389, 0.9223, 0.9096], ["Hf", 0.0007, 0.5106, 0.8151], ["O", 0.7383, 0.4047, 0.7662], ["O", 0.3173, 0.7368, 0.8615], ["O", 0.9239, 0.0273, 0.8957], ["O", 0.3532, 0.6824, 0.6717], ["O", 0.8108, 0.5169, 0.9066], ["Al", 0.4069, 0.1006, 0.8687], ["O", 0.1726, 0.8242, 0.673], ["Al", 0.1692, 0.1795, 0.6917], ["O", 0.6866, 0.1428, 0.79], ["Al", 0.8443, 0.7277, 0.7098], ["N", 0.4897, 0.0147, 0.6737], ["O", 0.3065, 0.1583, 0.9632], ["Al", 0.5519, 0.6032, 0.755], ["N", 0.1482, 0.2154, 0.7908], ["Hf", 0.517, 0.7833, 0.877], ["O", 0.3279, 0.8897, 0.7921], ["O", 0.7378, 0.6336, 0.7433], ["Al", 0.4971, 0.0518, 0.7748], ["Al", 0.1685, 0.8161, 0.7691], ["O", 0.4952, 0.2194, 0.7933], ["O", 0.5073, 0.5388, 0.6712], ["Al", 0.5385, 0.3078, 0.7571], ["Hf", 0.0241, 0.3569, 0.7003], ["O", 0.0495, 0.3888, 0.8581], ["O", 0.4978, 0.013, 0.9599], ["N", 0.5048, 0.1406, 0.7347], ["O", 0.319, 0.6429, 0.961], ["Hf", 0.4229, 0.7604, 0.7989], ["O", 0.9609, 0.657, 0.7197], ["O", 0.1169, 0.2852, 0.9094], ["O", 0.031, 0.5224, 0.6715], ["O", 0.1431, 0.5309, 0.7255], ["Hf", 0.0112, 0.6748, 0.9312], ["Hf", 0.3263, 0.0022, 0.7029], ["O", 0.2151, 0.5887, 0.8153], ["O", 0.176, 0.33, 0.9635], ["O", 0.8348, 0.6645, 0.9602], ["O", 0.7865, 0.2174, 0.899], ["Hf", 0.1952, 0.4869, 0.9306], ["Al", 0.827, 0.9916, 0.6909], ["O", 0.463, 0.4142, 0.7514], ["O", 0.348, 0.5583, 0.8922], ["O", 0.7219, 0.022, 0.7188]]}, "structure_after_r2scan": {"lattice_angstrom": [[9.228, 5.328, 0.0], [-9.228, 5.328, 0.0], [0.0, 0.0, 43.299]], "sites_fractional": [["Si", 0.0065, 0.5055, 0.6334], ["Si", 0.1693, 0.8318, 0.6342], ["Si", 0.0032, 0.0047, 0.6319], ["Si", 0.1707, 0.3346, 0.6312], ["Si", 0.3377, 0.6693, 0.6337], ["Si", 0.3344, 0.1668, 0.6326], ["Si", 0.5027, 0.5047, 0.6341], ["Si", 0.6691, 0.8353, 0.6302], ["Si", 0.4999, 0.0018, 0.6345], ["Si", 0.6725, 0.3339, 0.6353], ["Si", 0.8329, 0.6707, 0.6342], ["Si", 0.8357, 0.1675, 0.6317], ["C", 0.1711, 0.6689, 0.6187], ["C", 0.3332, 0.9998, 0.6189], ["C", 0.1695, 0.1682, 0.6174], ["C", 0.3353, 0.502, 0.6184], ["C", 0.5018, 0.8359, 0.6184], ["C", 0.504, 0.3356, 0.6207], ["C", 0.6684, 0.6681, 0.6176], ["C", 0.8363, 0.002, 0.6176], ["C", 0.6688, 0.1673, 0.6187], ["C", 0.837, 0.5037, 0.6203], ["C", 0.0032, 0.8358, 0.6199], ["C", 0.0021, 0.3359, 0.6188], ["Si", 0.1677, 0.6672, 0.575], ["Si", 0.333, 0.9995, 0.5751], ["Si", 0.1673, 0.1666, 0.5742], ["Si", 0.3339, 0.5006, 0.5749], ["Si", 0.4998, 0.8337, 0.5749], ["Si", 0.501, 0.3339, 0.5758], ["Si", 0.6667, 0.6663, 0.5746], ["Si", 0.8336, 0.0002, 0.5741], ["Si", 0.6667, 0.1665, 0.5751], ["Si", 0.8337, 0.5005, 0.5757], ["Si", 0.0008, 0.8337, 0.5754], ["Si", 0.0, 0.3341, 0.5748], ["C", 0.1667, 0.5, 0.5603], ["C", 0.3333, 0.8333, 0.5603], ["C", 0.1667, 1.0, 0.5603], ["C", 0.3333, 0.3333, 0.5603], ["C", 0.5, 0.6667, 0.5603], ["C", 0.5, 0.1667, 0.5603], ["C", 0.6667, 0.5, 0.5603], ["C", 0.8333, 0.8333, 0.5603], ["C", 0.6667, 1.0, 0.5603], ["C", 0.8333, 0.3333, 0.5603], ["C", 0.0, 0.6667, 0.5603], ["C", 0.0, 0.1667, 0.5603], ["Si", 0.1667, 0.5, 0.5166], ["Si", 0.3333, 0.8333, 0.5166], ["Si", 0.1667, 1.0, 0.5166], ["Si", 0.3333, 0.3333, 0.5166], ["Si", 0.5, 0.6667, 0.5166], ["Si", 0.5, 0.1667, 0.5166], ["Si", 0.6667, 0.5, 0.5166], ["Si", 0.8333, 0.8333, 0.5166], ["Si", 0.6667, 1.0, 0.5166], ["Si", 0.8333, 0.3333, 0.5166], ["Si", 0.0, 0.6667, 0.5166], ["Si", 0.0, 0.1667, 0.5166], ["C", 0.1667, 0.6667, 0.502], ["C", 0.3333, 0.0, 0.502], ["C", 0.1667, 0.1667, 0.502], ["C", 0.3333, 0.5, 0.502], ["C", 0.5, 0.8333, 0.502], ["C", 0.5, 0.3333, 0.502], ["C", 0.6667, 0.6667, 0.502], ["C", 0.8333, 0.0, 0.502], ["C", 0.6667, 0.1667, 0.502], ["C", 0.8333, 0.5, 0.502], ["C", 0.0, 0.8333, 0.502], ["C", 0.0, 0.3333, 0.502], ["Si", 0.1667, 0.6667, 0.4584], ["Si", 0.3333, 0.0, 0.4584], ["Si", 0.1667, 0.1667, 0.4584], ["Si", 0.3333, 0.5, 0.4584], ["Si", 0.5, 0.8333, 0.4584], ["Si", 0.5, 0.3333, 0.4584], ["Si", 0.6667, 0.6667, 0.4584], ["Si", 0.8333, 0.0, 0.4584], ["Si", 0.6667, 0.1667, 0.4584], ["Si", 0.8333, 0.5, 0.4584], ["Si", 0.0, 0.8333, 0.4584], ["Si", 0.0, 0.3333, 0.4584], ["C", 1.0, 0.5, 0.444], ["C", 0.1667, 0.8333, 0.444], ["C", 0.0, 0.0, 0.444], ["C", 0.1667, 0.3333, 0.444], ["C", 0.3333, 0.6667, 0.444], ["C", 0.3333, 0.1667, 0.444], ["C", 0.5, 0.5, 0.444], ["C", 0.6667, 0.8333, 0.444], ["C", 0.5, 1.0, 0.444], ["C", 0.6667, 0.3333, 0.444], ["C", 0.8333, 0.6667, 0.444], ["C", 0.8333, 0.1667, 0.444], ["Si", 1.0, 0.5, 0.4003], ["Si", 0.1667, 0.8333, 0.4003], ["Si", 0.0, 0.0, 0.4003], ["Si", 0.1667, 0.3333, 0.4003], ["Si", 0.3333, 0.6667, 0.4003], ["Si", 0.3333, 0.1667, 0.4003], ["Si", 0.5, 0.5, 0.4003], ["Si", 0.6667, 0.8333, 0.4003], ["Si", 0.5, 1.0, 0.4003], ["Si", 0.6667, 0.3333, 0.4003], ["Si", 0.8333, 0.6667, 0.4003], ["Si", 0.8333, 0.1667, 0.4003], ["C", 0.1667, 0.6667, 0.3857], ["C", 0.3333, 0.0, 0.3857], ["C", 0.1667, 0.1667, 0.3857], ["C", 0.3333, 0.5, 0.3857], ["C", 0.5, 0.8333, 0.3857], ["C", 0.5, 0.3333, 0.3857], ["C", 0.6667, 0.6667, 0.3857], ["C", 0.8333, 0.0, 0.3857], ["C", 0.6667, 0.1667, 0.3857], ["C", 0.8333, 0.5, 0.3857], ["C", 0.0, 0.8333, 0.3857], ["C", 0.0, 0.3333, 0.3857], ["H", 0.1667, 0.6667, 0.361], ["H", 0.3333, 0.0, 0.361], ["H", 0.1667, 0.1667, 0.361], ["H", 0.3333, 0.5, 0.361], ["H", 0.5, 0.8333, 0.361], ["H", 0.5, 0.3333, 0.361], ["H", 0.6667, 0.6667, 0.361], ["H", 0.8333, 0.0, 0.361], ["H", 0.6667, 0.1667, 0.361], ["H", 0.8333, 0.5, 0.361], ["H", 0.0, 0.8333, 0.361], ["H", 0.0, 0.3333, 0.361], ["Si", 0.9967, 0.4988, 0.0005], ["Si", 0.1622, 0.8297, 0.002], ["Si", 0.9959, 0.0001, 0.9988], ["Si", 0.1657, 0.3307, 0.0014], ["Si", 0.3286, 0.6602, 0.9988], ["Si", 0.3285, 0.1644, 0.0011], ["Si", 0.4972, 0.4986, 0.0006], ["Si", 0.6683, 0.8298, 0.9992], ["Si", 0.5001, 0.9989, 0.9991], ["Si", 0.6626, 0.3311, 0.0001], ["Si", 0.8305, 0.6643, 0.9994], ["Si", 0.8226, 0.1593, 0.9966], ["C", 0.1654, 0.6647, 0.015], ["C", 0.3321, 0.9977, 0.0142], ["C", 0.1623, 0.1632, 0.015], ["C", 0.3311, 0.4979, 0.015], ["C", 0.4984, 0.83, 0.0123], ["C", 0.496, 0.3306, 0.0147], ["C", 0.6653, 0.6637, 0.0147], ["C", 0.8312, 0.9995, 0.0137], ["C", 0.6634, 0.1651, 0.014], ["C", 0.8299, 0.4984, 0.0145], ["C", 0.9957, 0.8327, 0.0138], ["C", 0.9949, 0.3285, 0.0126], ["Si", 0.1669, 0.6662, 0.0582], ["Si", 0.3338, 0.9997, 0.0581], ["Si", 0.1654, 0.1657, 0.0584], ["Si", 0.3331, 0.4999, 0.0583], ["Si", 0.4997, 0.8326, 0.0572], ["Si", 0.4993, 0.3328, 0.0581], ["Si", 0.6668, 0.6661, 0.058], ["Si", 0.8333, 0.0004, 0.0575], ["Si", 0.6663, 0.1663, 0.0577], ["Si", 0.8324, 0.4999, 0.058], ["Si", 0.9984, 0.8331, 0.0579], ["Si", 0.9982, 0.3317, 0.0573], ["C", 0.1667, 0.5, 0.0726], ["C", 0.3333, 0.8333, 0.0726], ["C", 0.1667, 1.0, 0.0726], ["C", 0.3333, 0.3333, 0.0726], ["C", 0.5, 0.6667, 0.0726], ["C", 0.5, 0.1667, 0.0726], ["C", 0.6667, 0.5, 0.0726], ["C", 0.8333, 0.8333, 0.0726], ["C", 0.6667, 1.0, 0.0726], ["C", 0.8333, 0.3333, 0.0726], ["C", 0.0, 0.6667, 0.0726], ["C", 0.0, 0.1667, 0.0726], ["Si", 0.1667, 0.5, 0.1163], ["Si", 0.3333, 0.8333, 0.1163], ["Si", 0.1667, 1.0, 0.1163], ["Si", 0.3333, 0.3333, 0.1163], ["Si", 0.5, 0.6667, 0.1163], ["Si", 0.5, 0.1667, 0.1163], ["Si", 0.6667, 0.5, 0.1163], ["Si", 0.8333, 0.8333, 0.1163], ["Si", 0.6667, 1.0, 0.1163], ["Si", 0.8333, 0.3333, 0.1163], ["Si", 0.0, 0.6667, 0.1163], ["Si", 0.0, 0.1667, 0.1163], ["C", 0.1667, 0.6667, 0.1309], ["C", 0.3333, 0.0, 0.1309], ["C", 0.1667, 0.1667, 0.1309], ["C", 0.3333, 0.5, 0.1309], ["C", 0.5, 0.8333, 0.1309], ["C", 0.5, 0.3333, 0.1309], ["C", 0.6667, 0.6667, 0.1309], ["C", 0.8333, 0.0, 0.1309], ["C", 0.6667, 0.1667, 0.1309], ["C", 0.8333, 0.5, 0.1309], ["C", 0.0, 0.8333, 0.1309], ["C", 0.0, 0.3333, 0.1309], ["Si", 0.1667, 0.6667, 0.1745], ["Si", 0.3333, 0.0, 0.1745], ["Si", 0.1667, 0.1667, 0.1745], ["Si", 0.3333, 0.5, 0.1745], ["Si", 0.5, 0.8333, 0.1745], ["Si", 0.5, 0.3333, 0.1745], ["Si", 0.6667, 0.6667, 0.1745], ["Si", 0.8333, 0.0, 0.1745], ["Si", 0.6667, 0.1667, 0.1745], ["Si", 0.8333, 0.5, 0.1745], ["Si", 0.0, 0.8333, 0.1745], ["Si", 0.0, 0.3333, 0.1745], ["C", 1.0, 0.5, 0.1889], ["C", 0.1667, 0.8333, 0.1889], ["C", 0.0, 0.0, 0.1889], ["C", 0.1667, 0.3333, 0.1889], ["C", 0.3333, 0.6667, 0.1889], ["C", 0.3333, 0.1667, 0.1889], ["C", 0.5, 0.5, 0.1889], ["C", 0.6667, 0.8333, 0.1889], ["C", 0.5, 1.0, 0.1889], ["C", 0.6667, 0.3333, 0.1889], ["C", 0.8333, 0.6667, 0.1889], ["C", 0.8333, 0.1667, 0.1889], ["Si", 1.0, 0.5, 0.2326], ["Si", 0.1667, 0.8333, 0.2326], ["Si", 0.0, 0.0, 0.2326], ["Si", 0.1667, 0.3333, 0.2326], ["Si", 0.3333, 0.6667, 0.2326], ["Si", 0.3333, 0.1667, 0.2326], ["Si", 0.5, 0.5, 0.2326], ["Si", 0.6667, 0.8333, 0.2326], ["Si", 0.5, 1.0, 0.2326], ["Si", 0.6667, 0.3333, 0.2326], ["Si", 0.8333, 0.6667, 0.2326], ["Si", 0.8333, 0.1667, 0.2326], ["C", 0.1667, 0.6667, 0.2472], ["C", 0.3333, 0.0, 0.2472], ["C", 0.1667, 0.1667, 0.2472], ["C", 0.3333, 0.5, 0.2472], ["C", 0.5, 0.8333, 0.2472], ["C", 0.5, 0.3333, 0.2472], ["C", 0.6667, 0.6667, 0.2472], ["C", 0.8333, 0.0, 0.2472], ["C", 0.6667, 0.1667, 0.2472], ["C", 0.8333, 0.5, 0.2472], ["C", 0.0, 0.8333, 0.2472], ["C", 0.0, 0.3333, 0.2472], ["H", 0.1667, 0.6667, 0.2719], ["H", 0.3333, 0.0, 0.2719], ["H", 0.1667, 0.1667, 0.2719], ["H", 0.3333, 0.5, 0.2719], ["H", 0.5, 0.8333, 0.2719], ["H", 0.5, 0.3333, 0.2719], ["H", 0.6667, 0.6667, 0.2719], ["H", 0.8333, 0.0, 0.2719], ["H", 0.6667, 0.1667, 0.2719], ["H", 0.8333, 0.5, 0.2719], ["H", 0.0, 0.8333, 0.2719], ["H", 0.0, 0.3333, 0.2719], ["N", 0.9925, 0.3327, 0.7845], ["O", 0.5508, 0.637, 0.8436], ["Al", 0.8175, 0.2718, 0.7664], ["O", 0.2347, 0.9439, 0.8617], ["Hf", 0.3203, 0.9884, 0.9357], ["O", 0.2431, 0.8111, 0.73], ["N", 0.602, 0.8813, 0.8333], ["Al", 0.7002, 0.7837, 0.8216], ["O", 0.6871, 0.3214, 0.6725], ["O", 0.5693, 0.1211, 0.8465], ["Hf", 0.8158, 0.8596, 0.9256], ["O", 0.862, 0.01, 0.7748], ["O", 0.1146, 0.1148, 0.8545], ["O", 0.8425, 0.1587, 0.6709], ["Hf", 0.4809, 0.4424, 0.8679], ["O", 0.0202, 0.6255, 0.7794], ["O", 0.8481, 0.2962, 0.7261], ["N", 0.1065, 0.2391, 0.7262], ["O", 0.8091, 0.3437, 0.8342], ["Al", 0.5123, 0.6847, 0.6873], ["Al", 0.8684, 0.5671, 0.7539], ["O", 0.0729, 0.5168, 0.909], ["N", 0.0111, 0.6213, 0.8545], ["N", 0.9648, 0.7979, 0.9022], ["Al", 0.6944, 0.8882, 0.7503], ["O", 0.4837, 0.0642, 0.9047], ["Al", 0.0083, 0.1831, 0.8739], ["O", 0.0004, 0.5143, 0.9635], ["O", 0.6436, 0.7363, 0.7831], ["Al", 0.1282, 0.663, 0.7025], ["O", 0.1564, 0.8287, 0.9639], ["Hf", 0.0514, 0.035, 0.7542], ["O", 0.3073, 0.3949, 0.8402], ["O", 0.2173, 0.795, 0.9113], ["Al", 0.6113, 0.2898, 0.8283], ["O", 0.8744, 0.8896, 0.7212], ["Al", 0.2485, 0.2157, 0.8275], ["O", 0.491, 0.3525, 0.9064], ["O", 0.1849, 0.0488, 0.7187], ["Hf", 0.8923, 0.3944, 0.8814], ["O", 0.1661, 0.3182, 0.6692], ["O", 0.0015, 0.0122, 0.9597], ["O", 0.6908, 0.8258, 0.9625], ["Al", 0.6618, 0.0775, 0.9276], ["O", 0.6653, 0.6636, 0.8993], ["Al", 0.9638, 0.158, 0.8016], ["O", 0.3104, 0.1532, 0.6706], ["O", 0.4093, 0.2313, 0.8478], ["Hf", 0.1935, 0.3847, 0.7632], ["O", 0.7908, 0.1371, 0.9596], ["Hf", 0.844, 0.6613, 0.8673], ["Hf", 0.6387, 0.4773, 0.9356], ["Al", 0.1891, 0.7637, 0.8704], ["O", 0.3815, 0.573, 0.7702], ["O", 0.0883, 0.8972, 0.7735], ["O", 0.5381, 0.8905, 0.7651], ["Hf", 0.6601, 0.1553, 0.7002], ["O", 0.2114, 0.0714, 0.9122], ["O", 0.9992, 0.0273, 0.6704], ["Al", 0.2486, 0.5151, 0.854], ["O", 0.6621, 0.462, 0.8474], ["O", 0.6738, 0.8405, 0.669], ["Al", 0.0853, 0.977, 0.8821], ["O", 0.8262, 0.6847, 0.6711], ["O", 0.8555, 0.8012, 0.8369], ["O", 0.5034, 0.5011, 0.963], ["O", 0.5753, 0.7162, 0.7249], ["O", 0.6566, 0.3383, 0.9624], ["Al", 0.1575, 0.1656, 0.9394], ["O", 0.8807, 0.124, 0.8384], ["Al", 0.6987, 0.0805, 0.8312], ["O", 0.6444, 0.9124, 0.9093], ["Hf", 0.0095, 0.4986, 0.8155], ["O", 0.7441, 0.3927, 0.7675], ["O", 0.3277, 0.7205, 0.8624], ["O", 0.9308, 0.018, 0.8958], ["O", 0.3537, 0.6767, 0.6718], ["O", 0.8172, 0.5062, 0.9067], ["Al", 0.4162, 0.0851, 0.8684], ["O", 0.1744, 0.8175, 0.6728], ["Al", 0.1696, 0.1697, 0.6916], ["O", 0.6932, 0.1299, 0.7906], ["Al", 0.8455, 0.7148, 0.7099], ["N", 0.4919, 0.0095, 0.6737], ["O", 0.3073, 0.1509, 0.9631], ["Al", 0.5558, 0.5887, 0.7542], ["N", 0.1536, 0.1986, 0.7905], ["Hf", 0.5309, 0.7685, 0.8768], ["O", 0.3345, 0.8738, 0.7919], ["O", 0.7401, 0.6161, 0.7429], ["Al", 0.5039, 0.0369, 0.7749], ["Al", 0.1753, 0.8016, 0.7688], ["O", 0.5012, 0.2043, 0.7938], ["O", 0.5053, 0.5306, 0.671], ["Al", 0.5437, 0.2948, 0.7579], ["Hf", 0.0269, 0.3481, 0.7007], ["O", 0.0611, 0.3773, 0.859], ["O", 0.4982, 0.006, 0.9605], ["N", 0.5081, 0.1276, 0.735], ["O", 0.3112, 0.6332, 0.9612], ["Hf", 0.4326, 0.7461, 0.799], ["O", 0.9653, 0.6473, 0.7195], ["O", 0.13, 0.2734, 0.9089], ["O", 0.0333, 0.5141, 0.6716], ["O", 0.1464, 0.5214, 0.7253], ["Hf", 0.0175, 0.6638, 0.9321], ["Hf", 0.3278, 0.9928, 0.7029], ["O", 0.224, 0.5747, 0.8156], ["O", 0.1783, 0.3223, 0.9632], ["O", 0.834, 0.6635, 0.9599], ["O", 0.7889, 0.2057, 0.8994], ["Hf", 0.2168, 0.4779, 0.9289], ["Al", 0.8267, 0.9809, 0.6909], ["O", 0.4652, 0.3989, 0.752], ["O", 0.3612, 0.5429, 0.8914], ["O", 0.7254, 0.0136, 0.7189]]}, "definitions": "The barrier for holes is the channel's valence edge less the insulator's, and that for electrons is the insulator's conduction edge less the channel's. By our own rule, the glass's valence edge passes over one filled level for every 20 anions, which in oxides usually puts it 0.2 to 0.7 eV under the highest, and with nitrogen can put it further. Its conduction edge passes over up to as many empty levels that are spread over fewer than ten atoms.", "run_times": ["r²SCAN and HSE06 on the channel's crystal (8 atoms): 8 s on 16 vCPUs (Intel Xeon).", "melt, quench and vibrations of the glass with PET-MAD, 6 runs (118 atoms): 2,426 to 2,753 s each on 4 vCPUs (AMD EPYC).", "r²SCAN relaxation of the glass in the DFT code, 6 runs (118 atoms): 127 to 663 s each on 16 vCPUs (AMD EPYC, Intel Xeon).", "levels of the glass in the DFT code, once with HSE06 and twice with dielectric-dependent PBE0, 6 runs (118 atoms): 351 to 636 s each on 16 vCPUs (AMD EPYC, Intel Xeon).", "melt and quench of the insulator on the channel with PET-MAD, 10 runs (284 atoms): 878 to 2,027 s each on 16 vCPUs (AMD EPYC, Intel Xeon).", "r²SCAN relaxation of the stack in the DFT code, 10 runs (380 atoms): 196 to 618 s each on 16 vCPUs (AMD EPYC, Intel Xeon)."]}